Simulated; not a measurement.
{"material": "amorphous Sn₇₆Ga₂₄ oxide", "nominal_atomic_percent": {"Ga": 8.33, "O": 65.28, "Sn": 26.39}, "how_its_cells_were_made": "The learned potential PET-MAD-S 1.6 cooled 6 melts of about 98 atoms (starting temperature 3300 to 3800 K) at 73 to 85 K/ps, with its pressure corrected to DFT's, to 45% of their starting temperature, and then to 300 K in a few ps. VASP, in r²SCAN+rVV10 without spin, then relaxed each glass's atoms and volume at 0 K. Springs kept the hot anions from pairing. So fast a quench leaves more disorder than a real glass has, and the composition may really crystallise or unmix.", "cell": "Number 3 of 6. One cell's values scatter about the glass's.", "atoms_in_the_cell": {"Ga": 8, "O": 64, "Sn": 26}, "structure": {"method": "A learned potential's quench, last relaxed in r²SCAN+rVV10 by our DFT code.", "cubic_cell_side_angstrom": 10.762, "positions_angstrom": {"Ga": [[9.68, 3.8, 9.72], [10.14, 3.37, 1.69], [8.05, 1.08, 8.93], [1.29, 1.75, 10.54], [7.75, 5.47, 2.57], [8.59, 10.33, 6.48], [6.06, 6.97, 10.68], [4.32, 10.0, 9.02]], "O": [[9.71, 3.37, 4.72], [1.23, 0.54, 9.12], [7.35, 9.13, 5.63], [9.5, 4.98, 2.43], [10.5, 9.56, 3.22], [1.75, 1.41, 3.77], [4.56, 7.57, 6.46], [0.49, 0.37, 0.8], [5.16, 4.62, 9.7], [8.94, 10.31, 8.28], [0.81, 2.95, 7.01], [4.88, 5.54, 4.76], [5.45, 2.77, 0.95], [2.75, 9.79, 2.78], [7.02, 6.24, 6.63], [0.19, 8.65, 8.85], [6.68, 2.01, 9.7], [7.88, 6.59, 4.04], [3.33, 2.01, 6.07], [8.59, 3.28, 0.51], [7.23, 3.91, 3.64], [7.67, 1.06, 2.21], [5.39, 10.19, 10.63], [1.76, 4.8, 5.14], [5.88, 9.78, 7.97], [6.69, 1.21, 4.68], [10.51, 5.1, 8.59], [2.97, 8.88, 8.22], [2.64, 6.12, 9.78], [1.47, 7.88, 1.07], [9.34, 0.96, 5.47], [3.0, 9.81, 10.61], [3.21, 4.89, 7.32], [1.7, 6.96, 7.1], [7.34, 1.13, 7.16], [9.44, 2.3, 8.6], [9.97, 8.99, 0.53], [6.68, 5.55, 1.09], [1.61, 0.0, 6.45], [4.08, 3.2, 3.73], [10.19, 5.69, 6.1], [8.3, 7.67, 8.16], [4.54, 7.53, 0.89], [10.73, 7.04, 3.79], [9.94, 1.76, 2.63], [5.39, 7.18, 8.93], [2.75, 6.82, 3.07], [9.99, 8.94, 6.0], [8.21, 0.08, 10.68], [0.32, 3.29, 0.09], [5.5, 3.37, 6.25], [4.17, 0.94, 8.21], [4.65, 10.56, 5.3], [5.19, 8.48, 3.44], [8.01, 9.48, 3.08], [0.93, 3.98, 2.67], [3.18, 4.53, 1.3], [8.12, 4.93, 9.35], [2.83, 1.94, 0.89], [2.43, 2.9, 9.23], [8.14, 3.97, 6.71], [5.27, 0.14, 2.34], [7.43, 8.07, 0.11], [2.27, 8.68, 5.01]], "Sn": [[3.84, 3.41, 10.53], [8.76, 8.91, 9.72], [6.38, 0.95, 0.71], [6.82, 3.91, 10.56], [6.4, 8.04, 7.28], [8.31, 2.1, 3.84], [1.33, 8.35, 3.06], [1.15, 5.03, 7.13], [3.51, 6.86, 8.16], [2.85, 6.42, 0.95], [6.27, 10.13, 3.95], [2.24, 1.55, 7.71], [9.63, 2.59, 6.6], [3.66, 3.98, 5.49], [1.06, 9.5, 10.43], [2.74, 0.05, 4.71], [1.11, 8.87, 7.03], [9.46, 10.66, 1.73], [6.7, 4.74, 5.38], [8.76, 5.75, 7.62], [5.44, 1.3, 6.56], [4.01, 7.37, 4.56], [4.21, 9.48, 1.43], [2.54, 2.84, 2.65], [9.1, 8.24, 4.26], [10.73, 5.04, 4.14]]}}, "density": {"method": "The volume that VASP's r²SCAN+rVV10 gave after the learned potential's quench.", "known_error": "It was 4% from the measured density (root mean square) in 45 oxide glasses and dense films.", "g_per_cm3": 6.22}, "thermal_conductivity": {"method": "Calculated by the harmonic theory of Allen and Feldman, in r²SCAN+rVV10 without spin, by our plane-wave PAW DFT code. That relaxed the cell's atoms again at its volume, to 0.003 eV/Å, and found its force constants by perturbation theory, at 500 eV and Γ. They were interpolated to 4×4×4 wavevectors, with the long-ranged forces of the Born charges. A mode's diffusivity sums its couplings to the others by the heat flux, and we gave that sum's delta function a Gaussian's standard deviation of 1.1 meV, which is four spacings of the lower half of the modes. The modes have Bose–Einstein statistics, and the structure is frozen at every temperature. Anharmonicity, the long free paths of sound waves, any electrons' heat and a film's interfaces are left out.", "known_error": "It usually reads low, and it failed its check on films. For about 55 bulk oxide glasses at room temperature, it gave a median 0.8 of the measured value, and 0.65 to 1.1 for eight in ten. About a quarter of those were measured as diffusivities, which we multiplied by our own heat capacities. For 19 oxide and nitride films the median was 0.8 too, but that range was 0.5 to 1.6, and it predicted the changes between one laboratory's films no better than assuming none. In–Zn and In–Ga–Zn oxides read 0.45 to 0.75, and no oxide of Hf or Zr could be checked. Other temperatures are nearly unchecked, and the cold values can be much lower still, as Si₃N₄'s was at 100 K.", "cautions": ["Some of these results are doubtful; see the notes after them."], "at_300_k_w_per_m_k": 0.797, "along_x_y_and_z_at_300_k_w_per_m_k": [0.808, 0.766, 0.819], "by_temperature_w_per_m_k": {"100 K": 0.423, "150 K": 0.568, "200 K": 0.672, "250 K": 0.745, "300 K": 0.797, "400 K": 0.862, "500 K": 0.897, "600 K": 0.918}, "notes_on_the_results": {"cautions": ["In this cell, some interpolated modes away from Γ are imaginary, and are left out."]}}, "dielectric_response": {"method": "Perturbation theory in r²SCAN+rVV10 by our DFT code, on a shifted 2×2×2 mesh, with the ions' part from the harmonic modes at Γ. One soft mode can dominate that part in a cell.", "known_error": "These weren't themselves checked against measurements. In 356 oxide cells both constants were a median 2% above those of a method in VASP, whose static constant erred by about 25% against measured oxides. That one was 1.6 to 1.8 times too high for five of nine films with much La or Zr, and only 0.4 to 0.6 of the four highest measured constants, those of Nb₂O₅, SrTa₂O₆, LaLuO₃ and a bismuth borate.", "electronic_dielectric_constant": 4.12, "static_dielectric_constant": 18.8, "mean_born_charges_e": {"Ga": 3.02, "O": -2.04, "Sn": 4.09}}, "run_times": ["r²SCAN+rVV10 relaxation, perturbation theory with a field and Allen–Feldman sums in our DFT code (98 atoms): 604 s on 16 vCPUs (AMD EPYC)."]}